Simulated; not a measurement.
{"formula": "V2MoRu", "space_group": "Fm-3m", "property": "relaxed structure and formation energy", "method": {"name": "r²SCAN", "program": "dft", "known_error": "On alloys and other crystals with few anions or none in our tests, it missed measured formation enthalpies by 0.05 eV per atom and volumes by 1.5% on average. Its competing phases and elements may have used any of our builds. Put on one zero, their energies agreed within 0.13 meV per atom in nine of ten, but about one magnetic run in fifty ended in another state."}, "notes": ["A learned potential took the relaxation's first steps, and DFT finished it. No distortion of lower symmetry was looked for, except any that an order of spins or orbitals brings, so the crystal may be unstable against one.", "The hull is built from a list of measured and predicted phases of these elements, in the same method. Most of those were relaxed by a learned potential and then loosely by DFT, which in a few left the potential's cell as it was.", "In our tests the cohesive energies of 22 transition metals missed by 0.4 eV per atom on average, and a compound carries its elements' errors in proportion.", "The states at the Fermi level are averaged over about 0.1 eV.", "The formation energy is relative to bcc V, bcc Mo and hcp Ru.", "Our list of phases has no other structure of this formula, so none was compared.", "The relaxed crystal is itself among the listed phases, one from the Materials Project."], "structure": {"cell": {"a": 6.037}, "sites": [["V", "8c", 0.25, 0.25, 0.25], ["Mo", "4a", 0, 0, 0], ["Ru", "4b", 0.5, 0.5, 0.5]], "relaxed_in": "r²SCAN", "before_relaxation": {"source": "a calculated one from the Materials Project", "space_group": "Fm-3m", "cell": {"a": 6.046}, "sites": [["V", "8c", 0.25, 0.25, 0.25], ["Mo", "4a", 0, 0, 0], ["Ru", "4b", 0.5, 0.5, 0.5]]}}, "values": {"formation_energy_eV_per_atom": -0.309, "energy_above_hull_meV_per_atom": 0, "cohesive_energy_eV_per_atom": 5.63, "band_gap_eV": 0.0, "states_at_fermi_level_per_eV_per_atom": 0.34, "unenhanced_sommerfeld_coefficient_mJ_per_K2_per_mol_of_atoms": 0.8, "density_g_per_cm3": 9.02, "volume_Å3_per_atom": 13.75, "magnetic_order": "none", "dimensions_of_bonding": 3, "is_polar": false, "nearest_neighbours_Å": {"V–Mo": 2.61, "V–Ru": 2.61}, "neighbours": {"V": "4 Mo at 2.61 Å, 4 Ru at 2.61 Å and 6 V at 3.02 Å", "Mo": "8 V at 2.61 Å and 6 Ru at 3.02 Å", "Ru": "8 V at 2.61 Å and 6 Mo at 3.02 Å"}, "lowest_mixture_of_other_formulas": [{"formula": "V3Mo2Ru", "space_group": "Cmmm", "share_of_atoms": 0.5, "formation_energy_eV_per_atom": -0.258, "structure_is_from": "Alexandria"}, {"formula": "V3MoRu2", "space_group": "Cmmm", "share_of_atoms": 0.5, "formation_energy_eV_per_atom": -0.309, "structure_is_from": "Alexandria"}], "energy_above_that_mixture_meV_per_atom": -25}, "notes_on_the_results": {"notes": ["No lower state came from starting with parallel or opposed spins."]}, "run_times": {"relaxation_and_ground_state": ["The learned potential PET-OMat, first guess at the structure, which DFT may not use (4 atoms): 8 s on 4 vCPUs (Intel Xeon).", "r²SCAN single point, 8 runs: from 3 s (4 atoms, 8×8×8 k-mesh, spin-polarised, light settings) to 11 s (8 atoms, 256 k-points, spin-polarised, light settings) on 4 vCPUs, summing to 51 s.", "r²SCAN single point (8 atoms, 256 k-points, spin-polarised, light settings): 5 s on 16 vCPUs (AMD EPYC).", "r²SCAN relaxation, 2 runs (4 atoms, 4 steps): 5 s (9×9×9 k-mesh) and 8 s (16×16×16 k-mesh) on 4 vCPUs.", "r²SCAN single point with band energies (4 atoms, 9×9×9 k-mesh, bands at 132 k-points): 6 s on 4 vCPUs (Intel Xeon 6975P-C).", "Together these used 6.5 vCPU-minutes."]}}